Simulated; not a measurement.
{"formula": "Sr2VN3", "space_group": "C2/c", "property": "point defect", "of": {"defect": "N vacancy", "site": ["N", "8f", 0.2239, 0.3399, 0.3666]}, "method": {"name": "DD-RSH-CAM supercell at one k-point, with the atoms held where r²SCAN left them after a search in PBEsol, and corrected for its size", "program": "Our DFT code for the hybrid's energies, with VASP 6.6.1 for the search and the defect's orbitals, our DFT code for the band gap and the permittivities, and pydefect 0.10.1 for the correction", "known_error": "Seven anion vacancies' levels were 0.2 eV from measured ones on average. Those checks against measurement, and any on this hybrid's levels in the notes, took its energies from VASP, and weren't repeated with our DFT code's, which are used here."}, "notes": ["Only the nearest neighbours are listed, so longer bonds may be left out.", "The remaining notes are on the crystal's structure and ground state.", "The gap in r²SCAN is typically 20 to 30% too narrow, by our tests."], "caution": "Some of these results are doubtful; see the notes after them.", "structure": {"cell": {"a": 5.703, "b": 10.987, "c": 12.296, "beta": 90.75}, "sites": [["Sr", "8f", 0.2456, 0.1109, 0.4228], ["Sr", "8f", 0.2464, 0.1973, 0.8539], ["V", "8f", 0.2449, 0.4978, 0.3359], ["N", "4e", 0, 0.0237, 0.25], ["N", "4e", 0, 0.5516, 0.25], ["N", "8f", 0.2239, 0.3399, 0.3666], ["N", "8f", 0.2394, 0.0894, 0.0467]], "relaxed_in": "r²SCAN", "starting_structure": "a calculated one from the Materials Project"}, "values": {"host_band_gap_eV": 3.05, "stable_charges": null, "transition_levels": [{"charges": "+3/+2", "above_valence_band_eV": 1.06, "below_conduction_band_eV": 2.0}, {"charges": "+2/+1", "above_valence_band_eV": 1.17, "below_conduction_band_eV": 1.88}, {"charges": "+1/0", "above_valence_band_eV": null, "below_conduction_band_eV": null}]}, "ground_state": {"method": "r²SCAN", "program": "our DFT code", "energy_above_hull_meV_per_atom": 0, "magnetic_order": "none"}, "notes_on_the_results": {"notes": ["Charges from +3 to +1 were calculated, in a supercell of 72 atoms whose images lie 10.2 Å apart. There, at one mean-value k-point, away from Γ, VASP relaxed eight defect structures with PBEsol, and then, with r²SCAN, the best at each charge that the defect held. A relaxation stops, often at its first step in the second functional, once it is predicted to gain under 4 meV more in the first or 8 meV in the second, and that gain is counted. One that runs out of steps may have up to 50 meV left. The size correction (after Kumagai and Oba) uses a static permittivity of 15 to 25 by axis. Of three sites it is on the one that is lowest at a charge of +3, by 1.92 and 2.02 eV in PBEsol. Its other charges were started only there, and on another site its levels may differ. Of the four sites that N has, only three were calculated.", "VASP then ran DD-RSH-CAM on three of the defect's structures and on the perfect cell, with the atoms held. Those are the states that were stable in r²SCAN or might become so, and the hybrid hasn't tested any other charge. The valence-band top is the perfect cell's highest level, moved by r²SCAN's step from its k-point to the true top, and the gap of 3.1 eV is DD-RSH-CAM's by our DFT code. DD-RSH-CAM's share of exact exchange falls from 100% at short range to 16% at long range, which is the inverse of the crystal's electronic permittivity, and is half way between at 0.4 Å. Where a band edge is made of d levels whose shell isn't full, DD-RSH-CAM's gap can be far too wide: by 1 to 3 eV in the monoxides from MnO to NiO (Liu et al., 2020, J. Phys.: Condens. Matter 32, 015502). In our tests it is 0.7 eV too wide in TiO₂, whose shell is empty, and in LiCoO₂, whose cobalt has no moment, it is 6.5 eV where HSE06 gives 4.2. Our DFT code then ran each of VASP's DD-RSH-CAM supercells again, with its own PAW files, starting from VASP's spins, and sought no other spin. The hybrid's energies and forces, the potentials for its size corrections and the perfect cell's levels are all our DFT code's. VASP's runs give only the shapes and heights of the defect's orbitals, which decide whether a state counts, and the atoms' shares of the spin.", "The study in r²SCAN has these doubts. No charge more negative than +1 was calculated. The defect may rearrange again to take more carriers, so which of those are stable isn't known. The hybrid ran only on its structures, so a level beside a charge of 0 isn't settled here either.", "As the Fermi level rises through the gap, the defect's charge seems to go from +3 to +2, then +1, then 0. (+3/+2) lies 1.06 eV above the valence-band top and 2.00 eV below the conduction-band bottom. (+2/+1) lies 1.17 eV above the valence-band top and 1.88 eV below the conduction-band bottom. (+1/0) isn't settled: at a charge of 0, its electron might trap itself in so polar a crystal, and no distortion that would trap it was calculated. It isn't known whether the defect can turn negative.", "Counting from the valence-band top, the study from r²SCAN's energies, in HSE06's gap of 2.5 eV, has (+3/+1) at 0.88 eV; (+1/0) not settled. That puts (+3/+1) 1.65 eV below HSE06's conduction-band bottom. Not all of that study's levels are settled.", "At a charge of +3, one N atom nearby moves 2.0 Å, to lie between two empty sites, and then has 2 V at 1.90 Å and 2 Sr at 2.60 Å. At a charge of +2, with one unpaired electron and 61% of the atoms' spin on one V, one N atom nearby moves 1.8 Å, to lie between two empty sites, and then has 2 V at 1.85 to 2.08 Å and 2 Sr at 2.52 to 2.56 Å. At a charge of +1, its nearest V (at first 1.78 Å away) moves about 0.15 Å outwards.", "At a charge of +1, DD-RSH-CAM leaves a force of 1.3 eV/Å, net of any in the perfect cell, on an atom, so that state might gain up to some tenths of an eV by relaxing.", "The charge +2 is stable by only 0.05 eV, which is within this method's error, so it may not be stable at all."]}, "run_times": {"this_property": ["Our DFT code, r²SCAN DFPT permittivity and Born charges with their ground state (24 atoms, 48 k-points, further k-points of its own for the field's response): 57 s on 16 vCPUs (AMD EPYC).", "Our DFT code, RPA@r²SCAN dielectric matrix at one q-point with its ground state (24 atoms, 3 k-points, 1,607 empty bands, 150 eV screening cutoff): 56 s on 16 vCPUs (AMD EPYC).", "Our DFT code, DD-RSH-CAM single point (24 atoms, 30 k-points): 1.7 min on 16 vCPUs (AMD EPYC).", "Our DFT code, DD-RSH-CAM's screened stand-in single point with band energies (24 atoms, 30 k-points, bands at 5 k-points): 4.5 min on 16 vCPUs (AMD EPYC).", "Our DFT code, r²SCAN single point (24 atoms, 30 k-points): 16 s on 4 vCPUs (AMD EPYC).", "Our DFT code, HSE06 single point with band energies (24 atoms, 30 k-points, bands at 5 k-points): 4.6 min on 16 vCPUs (AMD EPYC).", "Our DFT code, r²SCAN single point with band energies (24 atoms, 75 k-points, bands at 4 k-points): 12 s on 16 vCPUs (AMD EPYC).", "Our DFT code, r²SCAN DFPT Γ-point phonons, permittivity and Born charges with their ground state (24 atoms, 48 k-points, further k-points of its own for the field's response): 99 s on 16 vCPUs (AMD EPYC).", "pydefect, finite-size charge corrections, 17 runs: 2 to 3 s each on 4 vCPUs, summing to 40 s.", "Our DFT code, DD-RSH-CAM single point of a supercell, 4 runs (1 k-point): from 3.1 min (71 atoms) to 21 min (71 atoms, spin-polarised) on 4 vCPUs (Intel Xeon), summing to 42 min.", "Its runs, timed or not, include those on the perfect crystal, and the semilocal search for the defect's structures."]}}